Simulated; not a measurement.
{"formula": "SrZnPF", "space_group": "P4/nmm", "property": "point defect", "of": {"defect": "P on F's site"}, "method": {"name": "HSE06 supercell at one k-point, with the atoms held where r²SCAN left them after a search in PBEsol, and corrected for its size", "program": "VASP 6.6.1, with our DFT code for the band gap and the permittivities, and pydefect 0.10.1 for the correction"}, "notes": ["Charges from +2 to −2 were calculated, in a supercell of 64 atoms whose images lie 11.4 Å apart. There, at one mean-value k-point, away from Γ, VASP relaxed 16 defect structures with PBEsol, and then, with r²SCAN, the best at each charge that the defect held. A relaxation stops, often at its first step in the second functional, once it is predicted to gain under 4 meV more in the first or 8 meV in the second, and that gain is counted. One that runs out of steps may have up to 50 meV left. The size correction (after Kumagai and Oba) uses a static permittivity of 12.1 to 16.5 by axis.", "The remaining notes are on the crystal's structure and ground state.", "The gap in r²SCAN is typically 20 to 30% too narrow, by our tests."], "caution": "Some of these results are doubtful; see the notes after them.", "values": {"host_band_gap_eV": 1.71, "stable_charges": [2, 0], "transition_levels": [{"charges": "+2/0", "above_valence_band_eV": 0.52, "below_conduction_band_eV": 1.19}]}, "structure": {"origin_choice": 2, "cell": {"a": 4.013, "c": 9.014}, "sites": [["Sr", "2c", 0.25, 0.25, 0.3412], ["Zn", "2a", 0.75, 0.25, 0], ["P", "2c", 0.25, 0.25, 0.8392], ["F", "2b", 0.75, 0.25, 0.5]], "relaxed_in": "r²SCAN", "starting_structure": "a measured one from the Crystallography Open Database"}, "ground_state": {"method": "r²SCAN", "program": "our DFT code", "energy_above_hull_meV_per_atom": 0, "magnetic_order": "none"}, "notes_on_the_results": {"notes": ["VASP then ran HSE06 on three of the defect's structures and on the perfect cell, with the atoms held. Those are the states that were stable in r²SCAN or might become so, and the hybrid hasn't tested any other charge. The valence-band top is the perfect cell's highest level, moved by r²SCAN's step from its k-point to the true top, and the gap of 1.7 eV is HSE06's by our DFT code.", "As the Fermi level rises through the gap, the defect's charge goes from +2 to 0. (+2/0) lies 0.52 eV above the valence-band top and 1.19 eV below the conduction-band bottom. It takes more than one electron at once (negative U), and there the charge +1 lies 0.44 eV higher. No negative state was found to be stable in the gap.", "Counting from the valence-band top, the study from r²SCAN's energies, in the same gap, has (+2/0) at 0.51 eV.", "At a charge of 0, it has 1 P at 2.07 Å and 2 F at 2.84 Å, where F had 4 Sr at 2.46 Å and 4 F at 2.84 Å (of which 4 Sr are now 2.83 to 4.81 Å away and 2 F are now 4.38 Å away), and lies 2.3 Å off the site. At a charge of +2, it has 2 P at 2.21 Å, where F had 4 Sr at 2.46 Å and 4 F at 2.84 Å (of which 4 Sr are now 2.74 to 3.72 Å away and 4 F are now 3.35 to 3.38 Å away), and lies 1.8 Å off the site, and 2 Sr atoms have moved 0.7 Å away from the defect's site.", "At a charge of 0 it has moved so far that it is really an interstitial beside a vacancy. Only the nearest neighbours are listed, so longer bonds may be left out."], "on_the_method": {"known_error": "This sort of defect wasn't checked systematically, but donors' levels deeper than 0.1 eV were 0.3 eV from measured ones on average, and anion vacancies' 0.5 eV."}}, "run_times": {"this_property": ["Our DFT code, r²SCAN single point (8 atoms, 64 k-points): 5 s on 4 vCPUs (AMD EPYC).", "Our DFT code, HSE06 single point (8 atoms, 147 k-points): 21 s on 16 vCPUs (AMD EPYC).", "Our DFT code, r²SCAN single point with band energies (8 atoms, 128 k-points, bands at 4 k-points): 7 s on 4 vCPUs (AMD EPYC).", "Our DFT code, r²SCAN DFPT Γ-point phonons, permittivity and Born charges with their ground state (8 atoms, 144 k-points, 1,152-point k-mesh for the density and further k-points of its own for the field's response): 47 s on 16 vCPUs (AMD EPYC).", "pydefect, finite-size charge corrections, 19 runs: 2 to 5 s each on 4 vCPUs, summing to 51 s.", "Its runs, timed or not, include those on the perfect crystal, and the semilocal search for the defect's structures."]}}